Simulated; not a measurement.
{"formula": "Mg2Pd3Au4", "space_group": "C2/m", "property": "Mössbauer parameters", "of": {"nucleus": "197Au"}, "method": {"name": "r²SCAN", "program": "dft", "known_error": "Those of linear gold(I) were 11 to 38% too small, and those of square-planar gold(III) up to 1.9 mm/s off, most of all where the measured one is near zero."}, "notes": ["Spin–orbit coupling is left out, which can move the gradients at and beside Au. In our tests it moved some heavy elements' by next to nothing, and Bi's in Bi₂Se₃ by over half."], "values": {"sites": {"Au1": {"isomer_shift_mm_per_s": null, "quadrupole_splitting_mm_per_s": -1.2, "Vzz_1e21_V_per_m2": -10.7, "asymmetry": 0.59, "Vzz_axis": "at 80° to its shortest bond (to Mg)"}, "Au2": {"isomer_shift_mm_per_s": null, "quadrupole_splitting_mm_per_s": -0.61, "Vzz_1e21_V_per_m2": -5.61, "asymmetry": 0.45, "Vzz_axis": "along b"}}}, "structure": {"cell": {"a": 12.259, "b": 3.976, "c": 6.376, "beta": 108.76}, "sites": [["Mg", "4i", 0.3454, 0, 0.0058], ["Pd", "2a", 0, 0, 0], ["Pd", "4i", 0.1144, 0, 0.6757], ["Au", "4i", 0.2224, 0, 0.3169], ["Au", "4i", 0.4445, 0, 0.6651]], "relaxed_in": "r²SCAN", "starting_structure": "a calculated one from the Alexandria database"}, "ground_state": {"method": "r²SCAN", "program": "dft", "energy_above_hull_meV_per_atom": 64, "magnetic_order": "none"}, "notes_on_the_results": {"notes": ["The parameters are for atoms at rest. Velocities are for the γ ray of 77.3 keV. The splitting has the sign of eQVzz, for the ground level's tabulated quadrupole moment Q of +547 mb (Stone, IAEA, INDC(NDS)-0833, 2021). A site's number counts its element's sites in the structure's order.", "At Au1 the isomer shift comes out as +1.84 mm/s.", "At Au2 the isomer shift comes out as +1.33 mm/s.", "By Löwdin's projections in the DFT code, Au1's d orbitals hold 9.78 electrons, and dxy + dx²−y² − (dxz + dyz)/2 − dz² is +0.01, with z along the axis of Vzz; Au2's d orbitals hold 9.77 electrons, and dxy + dx²−y² − (dxz + dyz)/2 − dz² is 0.00, with z along the axis of Vzz. These counts move charge from anions to cations, so they compare only between sites with like neighbours, and to about 0.03 electron. A positive imbalance makes Vzz more positive, but uneven p orbitals, which aren't counted, often outweigh it.", "The isomer shift is against a source in Pt, from the density at the nucleus by a straight line that is fitted to the measured shifts of 12 sites. It misses those by nearly a fifth of their range, so the shift isn't given as a value."]}, "run_times": {"this_property": ["r²SCAN single point with electric field gradients (9 atoms, 3,087 k-points): 2.0 min on 16 vCPUs (Intel Xeon).", "r²SCAN single point with electric field gradients on a coarser k-mesh as a check (9 atoms, 1,440 k-points): 1.7 min on 4 vCPUs (Intel Xeon).", "r²SCAN single point (9 atoms, 640 k-points): 21 s on 16 vCPUs (Intel Xeon).", "Together these used 44 vCPU-minutes."]}}